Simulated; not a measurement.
{"formula": "Sr2GaTaO6", "space_group": "C2/m", "property": "refractive index and optical absorption", "method": {"name": "r²SCAN by independent particles, moved to HSE06's gap, without excitons, local fields, phonons or spin–orbit coupling", "program": "dft", "known_error": "In our tests on 54 crystals with direct gaps over 1.2 eV, it missed the refractive index measured below the gap by 3% on average, while Abbe numbers were about a quarter too high, and absorption near the edge was often only half the measured."}, "notes": ["The onsets share the error of HSE06's gap. In our tests on 35 oxides of early transition metals to which it gave over 4 eV, HSE06's gap was always wider than the measured one, mostly an edge of absorption, by 1.0 eV on average.", "The remaining notes are on the crystal's structure and ground state.", "In a wide-gap oxide of Ti, V, Nb, Ta, Mo or W, the gap in r²SCAN is typically 0 to 15% below the measured edge of absorption, by our tests."], "caution": "Some of these results are doubtful; see the notes after them.", "structure": {"cell": {"a": 9.651, "b": 5.574, "c": 5.592, "beta": 125.39}, "sites": [["Sr", "4i", 0.2503, 0, 0.7515], ["Ga", "2a", 0, 0, 0], ["Ta", "2d", 0, 0.5, 0.5], ["O", "4i", 0.25, 0, 0.2885], ["O", "8j", 0.0197, 0.25, 0.7695]], "relaxed_in": "r²SCAN", "starting_structure": "a calculated one from the Alexandria database"}, "values": {"refractive_index_at_long_wavelengths": 1.99, "electronic_permittivity": 3.96, "refractive_index_at_589_nm": 2.03, "birefringence_at_long_wavelengths": 0.007, "birefringence_at_589_nm": 0.008, "abbe_number": 41, "onset_of_direct_absorption_at_1_per_μm_eV": 5.89, "onset_above_band_gap_eV": 0.2, "onset_of_direct_absorption_at_10_per_μm_eV": 6.26, "direct_absorption_at_589_nm_per_μm": 0, "efficiency_of_an_ideal_solar_cell_0.5_μm_thick_by_direct_absorption_percent": 0.0}, "ground_state": {"method": "r²SCAN", "program": "dft", "energy_above_hull_meV_per_atom": 0, "magnetic_order": "none"}, "notes_on_the_results": {"notes": ["Every transition is moved up by 1.08 eV, which makes the least direct gap 5.69 eV, as in HSE06. That is also its band gap.", "The transition across r²SCAN's least direct gap, at Γ, is forbidden or nearly so: its Kane energy 2|p|²/m is under 0.01 eV. The first transition at that point whose mean Kane energy is 1 eV or more lies 0.55 eV higher.", "The polarisations' onsets lie close together: their spread, from where one reaches 1 per μm to where all do, is 0.03 eV.", "Up to 13 eV, the mean ε₂, smoothed by 0.1 eV, has peaks of 6.4 at 6.9 eV, 4.5 at 10.0 eV and 4.5 at 11.7 eV.", "Spin–orbit coupling, which is left out, narrows the least direct gap by 0.08 eV, and may move the onsets by as much."]}, "run_times": {"this_property": ["HSE06 single point with band energies (10 atoms, 48 k-points, bands at 7 k-points): 10 s on 16 vCPUs (AMD EPYC).", "r²SCAN single point with independent-particle optics (10 atoms, 5×5×5 k-mesh, 85 bands, k·p interpolation between the k-points): 39 s on 4 vCPUs (AMD EPYC).", "r²SCAN single point with independent-particle optics (10 atoms, 5×5×5 k-mesh, 1 k-point for the optics, 34 empty bands): 11 s on 4 vCPUs (AMD EPYC).", "Together these used 6.0 vCPU-minutes."]}}